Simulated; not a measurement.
{"formula": "Ga2GeSe", "space_group": "I-42d", "property": "Seebeck coefficient against doping and temperature", "of": {"carriers": "holes"}, "method": {"name": "Boltzmann equation at a constant relaxation time, on HSE06's bands with spin–orbit coupling, as our own script fitted them to its levels and r²SCAN's", "program": "Our DFT code and BoltzTraP2 26.3.1", "known_error": "In our tests on 16 doped crystals with gaps under 1 eV in r²SCAN, it missed 66 measured coefficients by 20 μV/K in the median, and nine in ten by under 70."}, "notes": ["BoltzTraP2 interpolated the bands from 224 k-points that symmetry leaves distinct, and misses further points near the edges by about 1 meV.", "Each mass is that of one parabolic band with as many holes and the same conductivity or Seebeck coefficient.", "The values without an axis are for grains of all orientations side by side.", "While one sign of carrier conducts, the coefficient depends on how the relaxation time changes with energy, and not on its length. The second set of values has scattering in proportion to the density of states, which in doped crystals missed measurements by more, nearly always falling short, and sometimes had the wrong sign.", "Doping only moves the Fermi level in the static crystal's bands, which is crude at 10²¹ per cm³. Phonon drag and polarons are left out, and whether the crystal can be so doped or so heated isn't calculated."], "caution": "Some of these results are doubtful; see the notes after them.", "structure": {"cell": {"a": 5.728, "c": 11.579}, "sites": [["Ga", "8d", 0.2283, 0.25, 0.125], ["Ge", "4a", 0, 0, 0], ["Se", "4b", 0, 0, 0.5]], "relaxed_in": "r²SCAN", "starting_structure": "a calculated one from the Alexandria database"}, "values": {"net_doping_per_cm3": [1e+18, 1e+19, 1e+20, 1e+21], "seebeck_coefficient_microvolt_per_K": {"300 K": [503, 310, 154, 55], "600 K": [634, 437, 251, 102], "900 K": [698, 503, 309, 137]}, "seebeck_coefficient_with_scattering_by_density_of_states_microvolt_per_K": {"300 K": [410, 222, 78, 29], "600 K": [533, 337, 162, 56], "900 K": [441, 408, 222, 80]}, "seebeck_coefficient_by_axis_microvolt_per_K": {"a": {"300 K": [504, 311, 155, 55], "600 K": [635, 438, 252, 100], "900 K": [697, 502, 308, 134]}, "c": {"300 K": [502, 309, 150, 56], "600 K": [632, 435, 249, 105], "900 K": [699, 504, 311, 143]}}, "conductivity_over_relaxation_time_1e18_per_ohm_m_s": {"300 K": [0.047, 0.47, 4.6, 43], "600 K": [0.045, 0.45, 4.5, 42], "900 K": [0.043, 0.43, 4.3, 40]}, "conductivity_over_relaxation_time_by_axis_1e18_per_ohm_m_s": {"a": {"300 K": [0.047, 0.47, 4.6, 44], "600 K": [0.046, 0.46, 4.5, 43], "900 K": [0.044, 0.43, 4.3, 40]}, "c": {"300 K": [0.047, 0.47, 4.5, 41], "600 K": [0.044, 0.44, 4.3, 40], "900 K": [0.042, 0.42, 4.1, 39]}}, "undoped_seebeck_coefficient_microvolt_per_K": {"900 K": -470}, "undoped_seebeck_coefficient_with_scattering_by_density_of_states_microvolt_per_K": {"900 K": -600}, "undoped_seebeck_coefficient_by_axis_microvolt_per_K": {"a": {"900 K": -467}, "c": {"900 K": -477}}, "undoped_conductivity_over_relaxation_time_1e18_per_ohm_m_s": {"900 K": 0.0051}, "undoped_conductivity_over_relaxation_time_by_axis_1e18_per_ohm_m_s": {"a": {"900 K": 0.0051}, "c": {"900 K": 0.005}}, "undoped_carriers_of_each_sign_per_cm3": {"900 K": 1.6e+16}, "fermi_level_below_the_valence_band_top_eV": {"300 K": [-0.08, -0.01, 0.07, 0.25], "600 K": [-0.22, -0.1, 0.03, 0.23], "900 K": [-0.4, -0.22, -0.04, 0.21]}, "conductivity_mass_in_electron_masses": {"300 K": [0.59, 0.6, 0.62, 0.65], "600 K": [0.62, 0.62, 0.63, 0.67], "900 K": [0.66, 0.66, 0.66, 0.71]}, "seebeck_mass_in_electron_masses": {"300 K": [1.1, 1.1, 1.4, 1.9], "600 K": [1.5, 1.5, 1.6, 1.8], "900 K": [1.7, 1.7, 1.7, 1.8]}, "highest_power_factor_over_relaxation_time_1e10_W_per_m_K2_s": {"300 K": 15, "600 K": 44, "900 K": 74}, "doping_at_that_power_factor_per_cm3": {"300 K": 4e+20, "600 K": 7e+20, "900 K": 9e+20}, "seebeck_coefficient_at_that_power_factor_microvolt_per_K": {"300 K": 87, "600 K": 123, "900 K": 144}, "with_a_coefficient_of_at_least_100_microvolt_per_K": {"highest_power_factor_over_relaxation_time_1e10_W_per_m_K2_s": {"300 K": 15}, "doping_at_that_power_factor_per_cm3": {"300 K": 3e+20}, "seebeck_coefficient_at_that_power_factor_microvolt_per_K": {"300 K": 101}}, "gap_of_these_bands_eV": 1.14}, "ground_state": {"method": "r²SCAN", "program": "our DFT code", "energy_above_hull_meV_per_atom": 0, "magnetic_order": "none"}, "repeats": [{"of": "Boltzmann transport at a constant relaxation time", "report": ["VASP repeated HSE06, without spin–orbit coupling and on a coarser k-mesh, at 30 of the fit's k-points, chiefly those near the carriers' band edges. Its levels near the edges there differ from our DFT code's by up to 26 meV, and the fit was made again with those differences added. What the finer mesh and the coupling do to the bands is still our DFT code's, and is unchecked. The interpolation, the sums and what is assumed of the scattering are the same for both codes.", "The bands then have a gap of 1.12 eV.", "At the same dopings, the Seebeck coefficients in μV/K are 502, 310, 153 and 55 at 300 K; 634, 437, 251 and 102 at 600 K; 697, 502, 309 and 137 at 900 K.", "Undoped, the coefficient is −718 at 600 K; −460 at 900 K.", "The doped conductivities over the relaxation time, in 10¹⁸/(Ω m s), are 0.047, 0.47, 4.6 and 43 at 300 K; 0.045, 0.45, 4.5 and 42 at 600 K; 0.043, 0.43, 4.2 and 40 at 900 K."], "run_times": {"this_calculation": ["Our DFT code, HSE06 single point with band energies, 5 runs (8 atoms, 16 k-points, bands at 6 k-points): 13 to 18 s each on 16 vCPUs (AMD EPYC), summing to 79 s.", "BoltzTraP2, band interpolation and Boltzmann transport (8 atoms, 16 bands, 224 irreducible k-points): 11 s on 4 vCPUs (AMD EPYC).", "BoltzTraP2, band interpolation and search for valleys (8 atoms, 16 bands, 224 irreducible k-points): 10 s on 4 vCPUs (AMD EPYC)."]}}], "notes_on_the_results": {"notes": ["The bands are r²SCAN's, corrected by a fit to HSE06's own levels at 44 k-points. Near the edges the fit misses a point that is left out of it by about 3 meV, on average.", "The bands have a gap of 1.14 eV, against a gap of 0.75 eV in r²SCAN with spin–orbit coupling.", "Within 0.3 eV of their top, the valence bands have maxima at Γ (one valley, shared by 2 bands).", "At 900 K and light doping, the undoped crystal's own electrons and holes shrink the second set's values, which then hang on the gap.", "The undoped values hang on the gap, and the coefficient above all on the assumption that electrons and holes have the same relaxation time. At 900 K they hold only for a perfect crystal, since a real one's defects can outnumber so few carriers. At 300 and 600 K the gap is too wide for the sums to give them.", "The highest power factor is sought among the dopings of 10¹⁷ to 10²¹ per cm³ that give the coefficient the carriers' own sign, and leave the Fermi level within 0.5 eV of the gap. At 300 K its coefficient is under 100 μV/K in size, so the carriers' own conduction of heat would leave a poor thermoelectric.", "The remaining notes are on the crystal's structure and ground state.", "At its size, the gap in r²SCAN is typically 20 to 40% too narrow, by our tests, and can be under half the real one."]}, "run_times": {"this_property": ["Our DFT code, r²SCAN+SOC single point with band energies, 5 runs (8 atoms, 5×5×5 k-mesh): from 11 s (bands at 7 k-points) to 35 s (bands at 100 k-points) on 16 vCPUs (AMD EPYC), summing to 1.8 min.", "Our DFT code, r²SCAN+SOC single point with band energies (8 atoms, 5×5×5 k-mesh, bands at 5 k-points): 21 s on 4 vCPUs (AMD EPYC).", "Our DFT code, HSE06+SOC single point with band energies, 2 runs (8 atoms, 16 k-points, light settings): 2.9 min (bands at 17 k-points) and 3.3 min (bands at 22 k-points) on 16 vCPUs (AMD EPYC).", "BoltzTraP2, band interpolation and Boltzmann transport (8 atoms, 16 bands, 224 irreducible k-points): 11 s on 4 vCPUs (AMD EPYC).", "BoltzTraP2, band interpolation and search for valleys (8 atoms, 16 bands, 224 irreducible k-points): 9 s on 4 vCPUs (AMD EPYC)."]}}